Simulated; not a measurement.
{"formula": "MgNi2IrB", "space_group": "P4/mmm", "property": "plasma frequency and Fermi velocity", "method": {"name": "r²SCAN", "program": "The DFT code and BoltzTraP2 26.3.1", "known_error": "In our tests on 28 metals, its plasma frequencies missed the measured ones by 13% in the median and were mostly too high, most of all in the magnets Fe and FeSn, at 1.7 and 2.6 times the measured."}, "notes": ["BoltzTraP2 interpolated the bands from 1950 irreducible k-points. The sums over the Fermi surface are at 300 K, without spin–orbit coupling. The plasma frequency is Drude's, unscreened. All electrons are taken to have one mean free path λ, which isn't calculated. Correlations that make electrons heavier are left out."], "caution": "Some of these results are doubtful; see the notes after them.", "structure": {"cell": {"a": 3.866, "c": 4.025}, "sites": [["Mg", "1a", 0, 0, 0], ["Ni", "2e", 0, 0.5, 0.5], ["Ir", "1c", 0.5, 0.5, 0], ["B", "1d", 0.5, 0.5, 0.5]], "relaxed_in": "r²SCAN", "starting_structure": "a calculated one from the Alexandria database"}, "values": {"plasma_frequency_eV": 1.49, "rms_fermi_velocity_1e5_m_per_s": 3.27, "resistivity_times_mean_free_path_1e-16_ohm_m2": 80.3, "lowest_plasma_frequency_eV": 1.48, "highest_plasma_frequency_eV": 1.5, "resistivity_times_mean_free_path_along_best_axis_1e-16_ohm_m2": 71.9, "resistivity_times_mean_free_path_along_worst_axis_1e-16_ohm_m2": 85.2}, "ground_state": {"method": "r²SCAN", "program": "dft", "energy_above_hull_meV_per_atom": 56, "magnetic_order": "none"}, "notes_on_the_results": {"notes": ["The plasma frequency is 1.50 eV in the ab plane and 1.48 along c, with a root mean square of 1.49. On their own k-mesh, these sums have 0.096 states per eV and atom at the Fermi level.", "The resistivity times λ is 85.2 × 10⁻¹⁶ Ω m² in the ab plane and 71.9 along c, with a harmonic mean of 80.3.", "In this method it has few carriers, whose number rests on a slight overlap of the bands, so these figures are only rough."]}, "run_times": {"this_property": ["r²SCAN single point with band energies, 5 runs (5 atoms, 686 k-points): from 7 s (bands at 128 k-points) to 16 s (bands at 320 k-points) on 4 vCPUs (AMD EPYC), summing to 63 s.", "r²SCAN single point with band energies, 2 runs (5 atoms, 686 k-points): 12 s (bands at 765 k-points) and 12 s (bands at 1,950 k-points) on 16 vCPUs (AMD EPYC).", "BoltzTraP2, band interpolation and Boltzmann transport, 4 runs (5 atoms, 4 bands): from 4 s (128 irreducible k-points) to 30 s (1,950 irreducible k-points) on 4 vCPUs (AMD EPYC), summing to 53 s.", "Together these used 14 vCPU-minutes."]}}